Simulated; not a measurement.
{"formula": "Ca2ZnSi2", "space_group": "C2/m", "property": "orbital make-up of the electronic states", "method": {"name": "r²SCAN, with Löwdin's projections of the states", "program": "our DFT code", "known_error": "In our tests on 61 crystals, our DFT code and VASP agreed within 0.05 eV on a centre and 1 point on a share nine times in ten, but another choice of orbitals often changes a share by 10 to 60% of itself, and typically moves a centre by 0.1 eV, or by 0.3 for an early metal's d and 0.7 for a metal's p."}, "notes": ["Our DFT code projects the states on free atoms' orbitals, made orthogonal by Löwdin's method, and our own script averages over energy, so counts and shares are approximate.", "A shell's centre is the mean energy of the middle 80% of its filled states, over all its element's atoms, and its marks are the means around their 10% and 90% points. Its count includes its share of the bonds, so a formally empty shell has one too.", "In our tests against measurement (in arXiv:1505.05245 and arXiv:2007.11150), r²SCAN put the d states of Zn and Cd 1.6 to 3.2 eV too high.", "Energies are from the Fermi level, and states are counted down to −17 eV. A shell may have gaps between its marks, so its centre is a mean and needn't be a level. Weight in a distant band can pull a mark far out, and the centre too.", "Densities of states are of both spins, and are converged to about 5%, except beside narrow peaks and in dips. Those at the Fermi level are averaged over about 0.1 eV, so beside a steep edge they take in its tail.", "The rest of the states lies in shells that aren't named, such as most elements' outer s, or in no orbital, as between the atoms. Most metals' empty p shells aren't projected on, so their neighbours' counts and shares take in part of that weight.", "The empty d shell of Ca is projected on for the shares, and not for the counts.", "The d shell of Ca is wide enough to take in part of the neighbours' states, so its weight at the Fermi level can be too high."], "caution": "The crystal's structure or ground state is in some doubt; see the notes after the results.", "values": {"filled_shells": {"Zn 3d": {"electrons_per_atom": 9.9, "centre_eV": -7.88, "lower_mark_eV": -8.2, "upper_mark_eV": -7.6}, "Si 3p": {"electrons_per_atom": 3.9, "centre_eV": -2.62, "lower_mark_eV": -6.0, "upper_mark_eV": -0.9}}, "states_at_the_fermi_level_per_eV_per_atom": 0.27, "mean_states_per_eV_per_atom_in_ranges_from_the_fermi_level": {"−1.5 to 0 eV": 0.39, "−0.3 to 0 eV": 0.26, "0 to 0.3 eV": 0.39, "0 to 1.5 eV": 0.44}, "shares_at_the_fermi_level_percent": {"Ca 3d": 49, "Si 3p": 22, "the rest": 29}, "states_at_the_fermi_level_per_eV_per_atom_of_its_element": {"Ca 3d": 0.34, "Zn 3d": 0.006, "Si 3p": 0.15}}, "structure": {"cell": {"a": 10.98, "b": 4.251, "c": 10.58, "beta": 116.2}, "sites": [["Ca", "4i", 0.1043, 0, 0.4053], ["Ca", "4i", 0.2879, 0, 0.846], ["Zn", "4i", 0.4378, 0, 0.1842], ["Si", "4i", 0.0382, 0, 0.9126], ["Si", "4i", 0.3915, 0, 0.3929]], "relaxed_in": "r²SCAN", "starting_structure": "a calculated one from the Alexandria database"}, "ground_state": {"method": "r²SCAN", "program": "our DFT code", "energy_above_hull_meV_per_atom": 57, "magnetic_order": "ferromagnetic"}, "notes_on_the_results": {"notes": ["Within 1.5 eV of the Fermi level the density of states, per eV and atom and averaged over about 0.1 eV, is highest (0.67) at −1.35 eV. It stays above half of that from −1.73 to −0.78 eV, which reaches beyond those 1.5 eV. Within 1.5 eV of the Fermi level it is lowest (0.17) at −0.35 eV.", "The remaining notes are on the crystal's structure and ground state.", "DFT often gives a metal weak moments that the real one lacks, so this one's may not be real."]}, "run_times": {"this_property": ["Our DFT code, r²SCAN single point with density of states, 2 runs (10 atoms, 9×9×9 k-mesh, 17×17×17 k-mesh for the density of states, spin-polarised): 4.4 to 6.0 min each on 16 vCPUs (AMD EPYC).", "Of these, the runs added for the analysis of the shells (methods run: r²SCAN) used 97 vCPU-minutes.", "Of these, the runs added for the analysis of the Fermi level (methods run: r²SCAN) used 70 vCPU-minutes.", "A calculation may also rest on runs that weren't added for it."]}}